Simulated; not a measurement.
{"material": "amorphous Hf₀.₅Si₀.₅O₁.₄₅N₀.₃₆ on 4H-SiC", "family": "amorphous insulators on GaN and silicon carbide", "design": {"channel": "4H-SiC", "host": "Si", "guest": "Hf", "share": 0.5, "nitrogen": 0.2}, "what": "one periodic stack of amorphous Hf₀.₅Si₀.₅O₁.₄₅N₀.₃₆ and 4H-SiC(0001), with two interfaces", "formula": "Hf19C120H24N16O64Si139", "method": "Quenched from the melt with the learned potential PET-MAD, and partly relaxed in r²SCAN with the channel's inner planes held. The barriers use this stack's line-up, HSE06 edges for the channel, and dielectric-dependent PBE0 edges for the vibrating glass. The channel is two mirrored halves, whose backs are capped with hydrogen and face each other across a gap.", "check_against_measurements": {"summary": "Barriers for holes were compared with 18 photoemission values from three groups, mostly of simple oxides on GaN. A change of insulator within one group's values was 0.63 eV off, against 1.03 eV for predicting no change, but among the metal oxides alone it was hardly better than predicting no change. Barriers for electrons failed the same check (1.6 eV off, no better than no change), and oxynitrides, the interface's own dipole and the other properties are unchecked.", "properties": {"barrier for holes": {"bar": "missed, with an error in a change of 0.63 eV, where 0.5 was allowed and predicting no change gives 1.03", "least_change_taken_as_resolved": "0.65 eV"}}, "failed": {"barrier for electrons": "an error in a change of 1.63 eV, against a bar of 0.50 and 1.60 for predicting no change"}}, "known_limit": "Against 12 measured cases on GaN and SiC, ten of this method's conduction edges were within about 0.8 eV, as often high as low. MgO's was about 3 eV too low, and that of an oxide of Al and Ti 1.5 eV too high. So a change in the barrier for electrons between insulators was no better than predicting none.", "caveats": ["By our own rule, a cell is partly crystallised if its cations' strongest Bragg peak is over half a perfect crystal's. Glassy ones have 0.15 to 0.4 of it, and some lie between.", "The hybrid's gaps of these glasses can miss those of real films by about 2 eV either way. Silica's is 9.9 eV against a measured 8.9 (Afanas'ev and Stesmans, 2000), and MgO's barriers on GaN are 2.3 eV for holes and 0.1 for electrons, against a measured 1.2 and 2.8 (Supardan and colleagues, 2019)."], "against_photoemission": "This very pair wasn't compared. In the check's Al₂Hf₂O₇ on 4H-SiC, the insulator's conduction edge over the channel's valence edge is 0.24 eV below one group's measured value, and the barrier for holes is 1.01 eV above one group's measured value. In the check's HfO₂ on 4H-SiC, the insulator's conduction edge over the channel's valence edge is 0.23 eV above one group's measured value, and the barrier for holes is 0.57 eV above one group's measured value. In the check's SiO₂ on 4H-SiC, the insulator's conduction edge over the channel's valence edge is 0.13 eV above one group's measured value, and the barrier for holes is 0.88 eV above one group's measured value. Nitrogen moves the valence edge, and this design may miss by another amount.", "quench_ps": 13.8, "partly_crystallised": false, "strongest_bragg_peak_of_the_cations": 0.217, "barriers_ev": {"electrons": 1.36, "holes": 1.297}, "r2scan_gap_at_one_k_point_ev": 2.74, "largest_force_left_ev_angstrom": 0.068, "structure_from_learned_potential": {"lattice_angstrom": [[9.228, 5.328, 0.0], [-9.228, 5.328, 0.0], [0.0, 0.0, 45.3]], "sites_fractional": [["Si", 0.0, 0.5048, 0.6048], ["Si", 0.1617, 0.8318, 0.6036], ["Si", 0.9927, 0.9991, 0.6058], ["Si", 0.1658, 0.3387, 0.605], ["Si", 0.3367, 0.671, 0.6025], ["Si", 0.3263, 0.1657, 0.6038], ["Si", 0.5003, 0.4985, 0.6074], ["Si", 0.6654, 0.8362, 0.6057], ["Si", 0.4985, 0.0028, 0.6061], ["Si", 0.6617, 0.3315, 0.6045], ["Si", 0.8333, 0.6677, 0.6044], ["Si", 0.8292, 0.1671, 0.6044], ["C", 0.167, 0.6692, 0.5898], ["C", 0.3303, 0.9991, 0.5918], ["C", 0.1603, 0.1675, 0.5917], ["C", 0.3357, 0.501, 0.5912], ["C", 0.5022, 0.8396, 0.5908], ["C", 0.4957, 0.3327, 0.5912], ["C", 0.6651, 0.667, 0.5926], ["C", 0.8306, 0.0006, 0.5909], ["C", 0.6626, 0.1669, 0.5909], ["C", 0.8301, 0.4995, 0.5911], ["C", 0.9976, 0.8352, 0.5907], ["C", 0.9983, 0.336, 0.5918], ["Si", 0.1666, 0.6671, 0.5488], ["Si", 0.3332, 0.9995, 0.5494], ["Si", 0.1651, 0.1668, 0.5496], ["Si", 0.3342, 0.4997, 0.5495], ["Si", 0.501, 0.8353, 0.5493], ["Si", 0.4992, 0.3337, 0.5495], ["Si", 0.666, 0.6664, 0.55], ["Si", 0.8329, 0.9998, 0.5494], ["Si", 0.6656, 0.1664, 0.5493], ["Si", 0.8326, 0.4997, 0.5494], ["Si", 0.9994, 0.8338, 0.5491], ["Si", 0.9998, 0.3339, 0.5497], ["C", 0.1667, 0.5, 0.5356], ["C", 0.3333, 0.8333, 0.5356], ["C", 0.1667, 1.0, 0.5356], ["C", 0.3333, 0.3333, 0.5356], ["C", 0.5, 0.6667, 0.5356], ["C", 0.5, 0.1667, 0.5356], ["C", 0.6667, 0.5, 0.5356], ["C", 0.8333, 0.8333, 0.5356], ["C", 0.6667, 1.0, 0.5356], ["C", 0.8333, 0.3333, 0.5356], ["C", 0.0, 0.6667, 0.5356], ["C", 0.0, 0.1667, 0.5356], ["Si", 0.1667, 0.5, 0.4938], ["Si", 0.3333, 0.8333, 0.4938], ["Si", 0.1667, 1.0, 0.4938], ["Si", 0.3333, 0.3333, 0.4938], ["Si", 0.5, 0.6667, 0.4938], ["Si", 0.5, 0.1667, 0.4938], ["Si", 0.6667, 0.5, 0.4938], ["Si", 0.8333, 0.8333, 0.4938], ["Si", 0.6667, 1.0, 0.4938], ["Si", 0.8333, 0.3333, 0.4938], ["Si", 0.0, 0.6667, 0.4938], ["Si", 0.0, 0.1667, 0.4938], ["C", 0.1667, 0.6667, 0.4799], ["C", 0.3333, 0.0, 0.4799], ["C", 0.1667, 0.1667, 0.4799], ["C", 0.3333, 0.5, 0.4799], ["C", 0.5, 0.8333, 0.4799], ["C", 0.5, 0.3333, 0.4799], ["C", 0.6667, 0.6667, 0.4799], ["C", 0.8333, 0.0, 0.4799], ["C", 0.6667, 0.1667, 0.4799], ["C", 0.8333, 0.5, 0.4799], ["C", 0.0, 0.8333, 0.4799], ["C", 0.0, 0.3333, 0.4799], ["Si", 0.1667, 0.6667, 0.4382], ["Si", 0.3333, 0.0, 0.4382], ["Si", 0.1667, 0.1667, 0.4382], ["Si", 0.3333, 0.5, 0.4382], ["Si", 0.5, 0.8333, 0.4382], ["Si", 0.5, 0.3333, 0.4382], ["Si", 0.6667, 0.6667, 0.4382], ["Si", 0.8333, 0.0, 0.4382], ["Si", 0.6667, 0.1667, 0.4382], ["Si", 0.8333, 0.5, 0.4382], ["Si", 0.0, 0.8333, 0.4382], ["Si", 0.0, 0.3333, 0.4382], ["C", 1.0, 0.5, 0.4244], ["C", 0.1667, 0.8333, 0.4244], ["C", 0.0, 0.0, 0.4244], ["C", 0.1667, 0.3333, 0.4244], ["C", 0.3333, 0.6667, 0.4244], ["C", 0.3333, 0.1667, 0.4244], ["C", 0.5, 0.5, 0.4244], ["C", 0.6667, 0.8333, 0.4244], ["C", 0.5, 1.0, 0.4244], ["C", 0.6667, 0.3333, 0.4244], ["C", 0.8333, 0.6667, 0.4244], ["C", 0.8333, 0.1667, 0.4244], ["Si", 1.0, 0.5, 0.3826], ["Si", 0.1667, 0.8333, 0.3826], ["Si", 0.0, 0.0, 0.3826], ["Si", 0.1667, 0.3333, 0.3826], ["Si", 0.3333, 0.6667, 0.3826], ["Si", 0.3333, 0.1667, 0.3826], ["Si", 0.5, 0.5, 0.3826], ["Si", 0.6667, 0.8333, 0.3826], ["Si", 0.5, 1.0, 0.3826], ["Si", 0.6667, 0.3333, 0.3826], ["Si", 0.8333, 0.6667, 0.3826], ["Si", 0.8333, 0.1667, 0.3826], ["C", 0.1667, 0.6667, 0.3687], ["C", 0.3333, 0.0, 0.3687], ["C", 0.1667, 0.1667, 0.3687], ["C", 0.3333, 0.5, 0.3687], ["C", 0.5, 0.8333, 0.3687], ["C", 0.5, 0.3333, 0.3687], ["C", 0.6667, 0.6667, 0.3687], ["C", 0.8333, 0.0, 0.3687], ["C", 0.6667, 0.1667, 0.3687], ["C", 0.8333, 0.5, 0.3687], ["C", 0.0, 0.8333, 0.3687], ["C", 0.0, 0.3333, 0.3687], ["H", 0.1667, 0.6667, 0.3451], ["H", 0.3333, 0.0, 0.3451], ["H", 0.1667, 0.1667, 0.3451], ["H", 0.3333, 0.5, 0.3451], ["H", 0.5, 0.8333, 0.3451], ["H", 0.5, 0.3333, 0.3451], ["H", 0.6667, 0.6667, 0.3451], ["H", 0.8333, 0.0, 0.3451], ["H", 0.6667, 0.1667, 0.3451], ["H", 0.8333, 0.5, 0.3451], ["H", 0.0, 0.8333, 0.3451], ["H", 0.0, 0.3333, 0.3451], ["Si", 0.0044, 0.502, 0.999], ["Si", 0.1725, 0.8367, 0.001], ["Si", 0.005, 0.0003, 0.001], ["Si", 0.1671, 0.3328, 0.003], ["Si", 0.3353, 0.6683, 0.0005], ["Si", 0.3345, 0.1681, 0.9996], ["Si", 0.496, 0.5013, 0.0008], ["Si", 0.6735, 0.8384, 0.9978], ["Si", 0.5067, 0.0049, 0.9952], ["Si", 0.6704, 0.3407, 0.9998], ["Si", 0.8371, 0.6693, 1.0], ["Si", 0.8393, 0.1724, 0.9997], ["C", 0.1688, 0.6673, 0.0138], ["C", 0.3409, 0.004, 0.0132], ["C", 0.1697, 0.1675, 0.0147], ["C", 0.3338, 0.5024, 0.0157], ["C", 0.5041, 0.8374, 0.0114], ["C", 0.5019, 0.3366, 0.0131], ["C", 0.6683, 0.6679, 0.0123], ["C", 0.8369, 0.0034, 0.0139], ["C", 0.6692, 0.1711, 0.0118], ["C", 0.838, 0.5034, 0.0135], ["C", 0.002, 0.8325, 0.0143], ["C", 0.0023, 0.3372, 0.0144], ["Si", 0.1669, 0.6663, 0.0556], ["Si", 0.3356, 0.0009, 0.055], ["Si", 0.1672, 0.1664, 0.056], ["Si", 0.3335, 0.5007, 0.0565], ["Si", 0.5009, 0.8349, 0.0545], ["Si", 0.5002, 0.3336, 0.0554], ["Si", 0.6671, 0.6673, 0.0551], ["Si", 0.8336, 0.0006, 0.0553], ["Si", 0.6662, 0.1668, 0.0547], ["Si", 0.8344, 0.5006, 0.0556], ["Si", 0.9999, 0.8328, 0.0558], ["Si", 1.0, 0.3341, 0.0559], ["C", 0.1667, 0.5, 0.0694], ["C", 0.3333, 0.8333, 0.0694], ["C", 0.1667, 1.0, 0.0694], ["C", 0.3333, 0.3333, 0.0694], ["C", 0.5, 0.6667, 0.0694], ["C", 0.5, 0.1667, 0.0694], ["C", 0.6667, 0.5, 0.0694], ["C", 0.8333, 0.8333, 0.0694], ["C", 0.6667, 1.0, 0.0694], ["C", 0.8333, 0.3333, 0.0694], ["C", 0.0, 0.6667, 0.0694], ["C", 0.0, 0.1667, 0.0694], ["Si", 0.1667, 0.5, 0.1112], ["Si", 0.3333, 0.8333, 0.1112], ["Si", 0.1667, 1.0, 0.1112], ["Si", 0.3333, 0.3333, 0.1112], ["Si", 0.5, 0.6667, 0.1112], ["Si", 0.5, 0.1667, 0.1112], ["Si", 0.6667, 0.5, 0.1112], ["Si", 0.8333, 0.8333, 0.1112], ["Si", 0.6667, 1.0, 0.1112], ["Si", 0.8333, 0.3333, 0.1112], ["Si", 0.0, 0.6667, 0.1112], ["Si", 0.0, 0.1667, 0.1112], ["C", 0.1667, 0.6667, 0.1251], ["C", 0.3333, 0.0, 0.1251], ["C", 0.1667, 0.1667, 0.1251], ["C", 0.3333, 0.5, 0.1251], ["C", 0.5, 0.8333, 0.1251], ["C", 0.5, 0.3333, 0.1251], ["C", 0.6667, 0.6667, 0.1251], ["C", 0.8333, 0.0, 0.1251], ["C", 0.6667, 0.1667, 0.1251], ["C", 0.8333, 0.5, 0.1251], ["C", 0.0, 0.8333, 0.1251], ["C", 0.0, 0.3333, 0.1251], ["Si", 0.1667, 0.6667, 0.1668], ["Si", 0.3333, 0.0, 0.1668], ["Si", 0.1667, 0.1667, 0.1668], ["Si", 0.3333, 0.5, 0.1668], ["Si", 0.5, 0.8333, 0.1668], ["Si", 0.5, 0.3333, 0.1668], ["Si", 0.6667, 0.6667, 0.1668], ["Si", 0.8333, 0.0, 0.1668], ["Si", 0.6667, 0.1667, 0.1668], ["Si", 0.8333, 0.5, 0.1668], ["Si", 0.0, 0.8333, 0.1668], ["Si", 0.0, 0.3333, 0.1668], ["C", 1.0, 0.5, 0.1805], ["C", 0.1667, 0.8333, 0.1805], ["C", 0.0, 0.0, 0.1805], ["C", 0.1667, 0.3333, 0.1805], ["C", 0.3333, 0.6667, 0.1805], ["C", 0.3333, 0.1667, 0.1805], ["C", 0.5, 0.5, 0.1805], ["C", 0.6667, 0.8333, 0.1805], ["C", 0.5, 1.0, 0.1805], ["C", 0.6667, 0.3333, 0.1805], ["C", 0.8333, 0.6667, 0.1805], ["C", 0.8333, 0.1667, 0.1805], ["Si", 1.0, 0.5, 0.2223], ["Si", 0.1667, 0.8333, 0.2223], ["Si", 0.0, 0.0, 0.2223], ["Si", 0.1667, 0.3333, 0.2223], ["Si", 0.3333, 0.6667, 0.2223], ["Si", 0.3333, 0.1667, 0.2223], ["Si", 0.5, 0.5, 0.2223], ["Si", 0.6667, 0.8333, 0.2223], ["Si", 0.5, 1.0, 0.2223], ["Si", 0.6667, 0.3333, 0.2223], ["Si", 0.8333, 0.6667, 0.2223], ["Si", 0.8333, 0.1667, 0.2223], ["C", 0.1667, 0.6667, 0.2362], ["C", 0.3333, 0.0, 0.2362], ["C", 0.1667, 0.1667, 0.2362], ["C", 0.3333, 0.5, 0.2362], ["C", 0.5, 0.8333, 0.2362], ["C", 0.5, 0.3333, 0.2362], ["C", 0.6667, 0.6667, 0.2362], ["C", 0.8333, 0.0, 0.2362], ["C", 0.6667, 0.1667, 0.2362], ["C", 0.8333, 0.5, 0.2362], ["C", 0.0, 0.8333, 0.2362], ["C", 0.0, 0.3333, 0.2362], ["H", 0.1667, 0.6667, 0.2599], ["H", 0.3333, 0.0, 0.2599], ["H", 0.1667, 0.1667, 0.2599], ["H", 0.3333, 0.5, 0.2599], ["H", 0.5, 0.8333, 0.2599], ["H", 0.5, 0.3333, 0.2599], ["H", 0.6667, 0.6667, 0.2599], ["H", 0.8333, 0.0, 0.2599], ["H", 0.6667, 0.1667, 0.2599], ["H", 0.8333, 0.5, 0.2599], ["H", 0.0, 0.8333, 0.2599], ["H", 0.0, 0.3333, 0.2599], ["Hf", 0.322, 0.0106, 0.9376], ["Si", 0.9912, 0.6665, 0.6561], ["O", 0.6542, 0.2235, 0.9139], ["Si", 0.9526, 0.9658, 0.6777], ["O", 0.8558, 0.6736, 0.641], ["O", 0.3627, 0.165, 0.9029], ["N", 0.1227, 0.9966, 0.6889], ["N", 0.6641, 0.6653, 0.8689], ["O", 0.2645, 0.7714, 0.6871], ["Si", 0.7602, 0.7692, 0.8401], ["O", 0.143, 0.8258, 0.6414], ["O", 0.843, 0.5962, 0.7477], ["O", 0.4213, 0.439, 0.877], ["N", 0.5103, 0.4875, 0.6465], ["O", 0.1427, 0.9926, 0.8183], ["O", 0.4173, 0.0424, 0.7072], ["Hf", 0.8675, 0.0225, 0.9415], ["O", 0.8101, 0.1561, 0.6396], ["O", 0.0644, 0.2337, 0.7619], ["O", 0.169, 0.8676, 0.9065], ["Hf", 0.2947, 0.8072, 0.8737], ["O", 0.4575, 0.7394, 0.7698], ["N", 0.7433, 0.044, 0.9076], ["Si", 0.5565, 0.973, 0.838], ["Si", 0.732, 0.5119, 0.9413], ["O", 0.0737, 0.7343, 0.7925], ["O", 0.1829, 0.6443, 0.9104], ["O", 0.605, 0.9594, 0.8043], ["O", 0.1751, 0.6196, 0.7367], ["N", 0.0284, 0.1144, 0.9089], ["Si", 0.6057, 0.8185, 0.7891], ["O", 0.7493, 0.2158, 0.7018], ["Si", 0.5969, 0.5026, 0.8839], ["O", 0.9755, 0.9872, 0.6419], ["Si", 0.4351, 0.1919, 0.7213], ["Hf", 0.9534, 0.2521, 0.7177], ["O", 0.836, 0.658, 0.9619], ["N", 0.2776, 0.1432, 0.7416], ["O", 0.0412, 0.4117, 0.6925], ["N", 0.4426, 0.2743, 0.6877], ["O", 0.739, 0.8612, 0.7666], ["Hf", 0.0025, 0.5374, 0.7781], ["O", 0.342, 0.4257, 0.7532], ["O", 0.8569, 0.5191, 0.919], ["O", 0.0006, 0.5018, 0.9621], ["O", 0.8902, 0.7495, 0.8267], ["Si", 0.5838, 0.3938, 0.6646], ["N", 0.5072, 0.0106, 0.9564], ["Hf", 0.199, 0.5675, 0.668], ["O", 0.332, 0.1667, 0.9636], ["Si", 0.0868, 0.2981, 0.798], ["O", 0.6835, 0.3706, 0.9629], ["O", 0.6636, 0.8393, 0.6417], ["O", 0.6461, 0.3234, 0.6408], ["O", 0.1426, 0.1821, 0.8579], ["Si", 0.8189, 0.259, 0.8241], ["O", 0.1766, 0.3576, 0.6415], ["O", 0.8343, 0.9373, 0.8507], ["Si", 0.0631, 0.8157, 0.8218], ["Si", 0.1692, 0.5002, 0.8961], ["Si", 0.3159, 0.4897, 0.9534], ["O", 0.714, 0.4901, 0.6872], ["O", 0.4932, 0.0113, 0.6436], ["Si", 0.2283, 0.1589, 0.8299], ["O", 0.4645, 0.4956, 0.9645], ["O", 0.16, 0.8515, 0.7348], ["O", 0.3484, 0.6753, 0.6378], ["N", 0.8535, 0.1868, 0.962], ["N", 0.3596, 0.543, 0.6901], ["N", 0.6881, 0.1531, 0.848], ["O", 0.5907, 0.6554, 0.7236], ["O", 0.3899, 0.2172, 0.8409], ["O", 0.9835, 0.9517, 0.7402], ["O", 0.132, 0.7681, 0.8483], ["Hf", 0.5155, 0.186, 0.8701], ["O", 0.0106, 0.9937, 0.9657], ["Hf", 0.2344, 0.2442, 0.8974], ["O", 0.1789, 0.3452, 0.9667], ["O", 0.5687, 0.8623, 0.6928], ["Hf", 0.4672, 0.6252, 0.8503], ["Hf", 0.9045, 0.1122, 0.8732], ["O", 0.2682, 0.4539, 0.9178], ["Si", 0.1509, 0.7258, 0.7146], ["N", 0.4896, 0.8189, 0.8583], ["Hf", 0.7991, 0.7611, 0.7384], ["Hf", 0.383, 0.6092, 0.7363], ["Si", 0.1357, 0.9859, 0.7269], ["Hf", 0.8585, 0.3231, 0.9304], ["O", 0.8421, 0.3993, 0.8067], ["N", 0.951, 0.2214, 0.823], ["N", 0.0163, 0.5363, 0.6417], ["Si", 0.2186, 0.2647, 0.7452], ["O", 0.1594, 0.2643, 0.7113], ["O", 0.0044, 0.3638, 0.896], ["N", 0.6142, 0.7122, 0.8158], ["O", 0.2209, 0.2694, 0.8055], ["O", 0.4123, 0.9915, 0.8441], ["O", 0.4495, 0.9798, 0.9017], ["Hf", 0.6788, 0.0511, 0.6728], ["Hf", 0.7643, 0.4128, 0.7229], ["O", 0.2465, 0.5624, 0.8649], ["O", 0.5767, 0.2914, 0.7408], ["Hf", 0.2979, 0.341, 0.6742], ["O", 0.8188, 0.8078, 0.6908], ["N", 0.1766, 0.8372, 0.9639], ["Si", 0.5992, 0.0493, 0.9227], ["O", 0.3254, 0.6392, 0.964], ["O", 0.6949, 0.8499, 0.9623], ["O", 0.6123, 0.5098, 0.9201], ["O", 0.3098, 0.1539, 0.6397], ["O", 0.8886, 0.0728, 0.6891], ["Hf", 0.0542, 0.7015, 0.9335], ["O", 0.001, 0.6615, 0.6928], ["Hf", 0.5847, 0.6988, 0.6781], ["O", 0.9052, 0.3741, 0.7464], ["O", 0.6481, 0.3972, 0.87], ["O", 0.1317, 0.4664, 0.7923], ["Hf", 0.3095, 0.006, 0.669]]}, "structure_after_r2scan": {"lattice_angstrom": [[9.228, 5.328, 0.0], [-9.228, 5.328, 0.0], [0.0, 0.0, 45.3]], "sites_fractional": [["Si", 0.0004, 0.5022, 0.6049], ["Si", 0.1625, 0.83, 0.6036], ["Si", 0.993, 0.9966, 0.6056], ["Si", 0.1654, 0.3359, 0.6048], ["Si", 0.3374, 0.6683, 0.6032], ["Si", 0.3262, 0.1644, 0.6038], ["Si", 0.5001, 0.4952, 0.6075], ["Si", 0.6661, 0.8348, 0.606], ["Si", 0.4984, 0.0006, 0.6059], ["Si", 0.6621, 0.3293, 0.6043], ["Si", 0.8343, 0.6656, 0.6046], ["Si", 0.8294, 0.1648, 0.6047], ["C", 0.1682, 0.6675, 0.5901], ["C", 0.3305, 0.9981, 0.5919], ["C", 0.1603, 0.1655, 0.5916], ["C", 0.3355, 0.4987, 0.5913], ["C", 0.5021, 0.8371, 0.5911], ["C", 0.4961, 0.3304, 0.5911], ["C", 0.6656, 0.6655, 0.5931], ["C", 0.831, 0.9988, 0.5909], ["C", 0.6632, 0.1651, 0.5909], ["C", 0.8303, 0.4976, 0.5911], ["C", 0.9982, 0.8332, 0.5908], ["C", 0.9981, 0.3336, 0.5918], ["Si", 0.167, 0.6669, 0.549], ["Si", 0.3331, 0.9992, 0.5495], ["Si", 0.1649, 0.1665, 0.5496], ["Si", 0.3342, 0.4993, 0.5496], ["Si", 0.501, 0.8348, 0.5495], ["Si", 0.4992, 0.3333, 0.5495], ["Si", 0.6661, 0.6662, 0.5502], ["Si", 0.8328, 0.9995, 0.5495], ["Si", 0.6657, 0.166, 0.5494], ["Si", 0.8327, 0.4993, 0.5495], ["Si", 0.9995, 0.8334, 0.5492], ["Si", 0.9997, 0.3334, 0.5497], ["C", 0.1667, 0.5, 0.5356], ["C", 0.3333, 0.8333, 0.5356], ["C", 0.1667, 1.0, 0.5356], ["C", 0.3333, 0.3333, 0.5356], ["C", 0.5, 0.6667, 0.5356], ["C", 0.5, 0.1667, 0.5356], ["C", 0.6667, 0.5, 0.5356], ["C", 0.8333, 0.8333, 0.5356], ["C", 0.6667, 1.0, 0.5356], ["C", 0.8333, 0.3333, 0.5356], ["C", 0.0, 0.6667, 0.5356], ["C", 0.0, 0.1667, 0.5356], ["Si", 0.1667, 0.5, 0.4938], ["Si", 0.3333, 0.8333, 0.4938], ["Si", 0.1667, 1.0, 0.4938], ["Si", 0.3333, 0.3333, 0.4938], ["Si", 0.5, 0.6667, 0.4938], ["Si", 0.5, 0.1667, 0.4938], ["Si", 0.6667, 0.5, 0.4938], ["Si", 0.8333, 0.8333, 0.4938], ["Si", 0.6667, 1.0, 0.4938], ["Si", 0.8333, 0.3333, 0.4938], ["Si", 0.0, 0.6667, 0.4938], ["Si", 0.0, 0.1667, 0.4938], ["C", 0.1667, 0.6667, 0.4799], ["C", 0.3333, 0.0, 0.4799], ["C", 0.1667, 0.1667, 0.4799], ["C", 0.3333, 0.5, 0.4799], ["C", 0.5, 0.8333, 0.4799], ["C", 0.5, 0.3333, 0.4799], ["C", 0.6667, 0.6667, 0.4799], ["C", 0.8333, 0.0, 0.4799], ["C", 0.6667, 0.1667, 0.4799], ["C", 0.8333, 0.5, 0.4799], ["C", 0.0, 0.8333, 0.4799], ["C", 0.0, 0.3333, 0.4799], ["Si", 0.1667, 0.6667, 0.4382], ["Si", 0.3333, 0.0, 0.4382], ["Si", 0.1667, 0.1667, 0.4382], ["Si", 0.3333, 0.5, 0.4382], ["Si", 0.5, 0.8333, 0.4382], ["Si", 0.5, 0.3333, 0.4382], ["Si", 0.6667, 0.6667, 0.4382], ["Si", 0.8333, 0.0, 0.4382], ["Si", 0.6667, 0.1667, 0.4382], ["Si", 0.8333, 0.5, 0.4382], ["Si", 0.0, 0.8333, 0.4382], ["Si", 0.0, 0.3333, 0.4382], ["C", 1.0, 0.5, 0.4244], ["C", 0.1667, 0.8333, 0.4244], ["C", 0.0, 0.0, 0.4244], ["C", 0.1667, 0.3333, 0.4244], ["C", 0.3333, 0.6667, 0.4244], ["C", 0.3333, 0.1667, 0.4244], ["C", 0.5, 0.5, 0.4244], ["C", 0.6667, 0.8333, 0.4244], ["C", 0.5, 1.0, 0.4244], ["C", 0.6667, 0.3333, 0.4244], ["C", 0.8333, 0.6667, 0.4244], ["C", 0.8333, 0.1667, 0.4244], ["Si", 1.0, 0.5, 0.3826], ["Si", 0.1667, 0.8333, 0.3826], ["Si", 0.0, 0.0, 0.3826], ["Si", 0.1667, 0.3333, 0.3826], ["Si", 0.3333, 0.6667, 0.3826], ["Si", 0.3333, 0.1667, 0.3826], ["Si", 0.5, 0.5, 0.3826], ["Si", 0.6667, 0.8333, 0.3826], ["Si", 0.5, 1.0, 0.3826], ["Si", 0.6667, 0.3333, 0.3826], ["Si", 0.8333, 0.6667, 0.3826], ["Si", 0.8333, 0.1667, 0.3826], ["C", 0.1667, 0.6667, 0.3687], ["C", 0.3333, 0.0, 0.3687], ["C", 0.1667, 0.1667, 0.3687], ["C", 0.3333, 0.5, 0.3687], ["C", 0.5, 0.8333, 0.3687], ["C", 0.5, 0.3333, 0.3687], ["C", 0.6667, 0.6667, 0.3687], ["C", 0.8333, 0.0, 0.3687], ["C", 0.6667, 0.1667, 0.3687], ["C", 0.8333, 0.5, 0.3687], ["C", 0.0, 0.8333, 0.3687], ["C", 0.0, 0.3333, 0.3687], ["H", 0.1667, 0.6667, 0.3451], ["H", 0.3333, 0.0, 0.3451], ["H", 0.1667, 0.1667, 0.3451], ["H", 0.3333, 0.5, 0.3451], ["H", 0.5, 0.8333, 0.3451], ["H", 0.5, 0.3333, 0.3451], ["H", 0.6667, 0.6667, 0.3451], ["H", 0.8333, 0.0, 0.3451], ["H", 0.6667, 0.1667, 0.3451], ["H", 0.8333, 0.5, 0.3451], ["H", 0.0, 0.8333, 0.3451], ["H", 0.0, 0.3333, 0.3451], ["Si", 0.0028, 0.4997, 0.9992], ["Si", 0.1697, 0.8342, 0.0008], ["Si", 0.0031, 0.9987, 0.0011], ["Si", 0.1658, 0.3307, 0.0031], ["Si", 0.3336, 0.6656, 0.0006], ["Si", 0.3328, 0.1656, 0.9997], ["Si", 0.4949, 0.4989, 0.0011], ["Si", 0.6714, 0.8354, 0.9981], ["Si", 0.5049, 0.002, 0.9955], ["Si", 0.6692, 0.338, 0.0002], ["Si", 0.8346, 0.6666, 0.0002], ["Si", 0.838, 0.1702, 0.9999], ["C", 0.1678, 0.6657, 0.0137], ["C", 0.3387, 0.0015, 0.0132], ["C", 0.1684, 0.1657, 0.0148], ["C", 0.3327, 0.5003, 0.0159], ["C", 0.5025, 0.8347, 0.0116], ["C", 0.5007, 0.3342, 0.0132], ["C", 0.6667, 0.6657, 0.0126], ["C", 0.8352, 0.0013, 0.014], ["C", 0.6679, 0.1689, 0.0121], ["C", 0.8365, 0.5016, 0.0137], ["C", 0.0, 0.8307, 0.0142], ["C", 0.0013, 0.3352, 0.0146], ["Si", 0.1666, 0.666, 0.0555], ["Si", 0.3351, 0.0003, 0.0549], ["Si", 0.1669, 0.1661, 0.056], ["Si", 0.3333, 0.5003, 0.0565], ["Si", 0.5005, 0.8342, 0.0545], ["Si", 0.4999, 0.3331, 0.0554], ["Si", 0.6667, 0.6667, 0.0551], ["Si", 0.8334, 0.0003, 0.0553], ["Si", 0.6661, 0.1664, 0.0547], ["Si", 0.8343, 0.5004, 0.0555], ["Si", 0.9995, 0.8324, 0.0557], ["Si", 0.9998, 0.3338, 0.0559], ["C", 0.1667, 0.5, 0.0694], ["C", 0.3333, 0.8333, 0.0694], ["C", 0.1667, 1.0, 0.0694], ["C", 0.3333, 0.3333, 0.0694], ["C", 0.5, 0.6667, 0.0694], ["C", 0.5, 0.1667, 0.0694], ["C", 0.6667, 0.5, 0.0694], ["C", 0.8333, 0.8333, 0.0694], ["C", 0.6667, 1.0, 0.0694], ["C", 0.8333, 0.3333, 0.0694], ["C", 0.0, 0.6667, 0.0694], ["C", 0.0, 0.1667, 0.0694], ["Si", 0.1667, 0.5, 0.1112], ["Si", 0.3333, 0.8333, 0.1112], ["Si", 0.1667, 1.0, 0.1112], ["Si", 0.3333, 0.3333, 0.1112], ["Si", 0.5, 0.6667, 0.1112], ["Si", 0.5, 0.1667, 0.1112], ["Si", 0.6667, 0.5, 0.1112], ["Si", 0.8333, 0.8333, 0.1112], ["Si", 0.6667, 1.0, 0.1112], ["Si", 0.8333, 0.3333, 0.1112], ["Si", 0.0, 0.6667, 0.1112], ["Si", 0.0, 0.1667, 0.1112], ["C", 0.1667, 0.6667, 0.1251], ["C", 0.3333, 0.0, 0.1251], ["C", 0.1667, 0.1667, 0.1251], ["C", 0.3333, 0.5, 0.1251], ["C", 0.5, 0.8333, 0.1251], ["C", 0.5, 0.3333, 0.1251], ["C", 0.6667, 0.6667, 0.1251], ["C", 0.8333, 0.0, 0.1251], ["C", 0.6667, 0.1667, 0.1251], ["C", 0.8333, 0.5, 0.1251], ["C", 0.0, 0.8333, 0.1251], ["C", 0.0, 0.3333, 0.1251], ["Si", 0.1667, 0.6667, 0.1668], ["Si", 0.3333, 0.0, 0.1668], ["Si", 0.1667, 0.1667, 0.1668], ["Si", 0.3333, 0.5, 0.1668], ["Si", 0.5, 0.8333, 0.1668], ["Si", 0.5, 0.3333, 0.1668], ["Si", 0.6667, 0.6667, 0.1668], ["Si", 0.8333, 0.0, 0.1668], ["Si", 0.6667, 0.1667, 0.1668], ["Si", 0.8333, 0.5, 0.1668], ["Si", 0.0, 0.8333, 0.1668], ["Si", 0.0, 0.3333, 0.1668], ["C", 1.0, 0.5, 0.1805], ["C", 0.1667, 0.8333, 0.1805], ["C", 0.0, 0.0, 0.1805], ["C", 0.1667, 0.3333, 0.1805], ["C", 0.3333, 0.6667, 0.1805], ["C", 0.3333, 0.1667, 0.1805], ["C", 0.5, 0.5, 0.1805], ["C", 0.6667, 0.8333, 0.1805], ["C", 0.5, 1.0, 0.1805], ["C", 0.6667, 0.3333, 0.1805], ["C", 0.8333, 0.6667, 0.1805], ["C", 0.8333, 0.1667, 0.1805], ["Si", 1.0, 0.5, 0.2223], ["Si", 0.1667, 0.8333, 0.2223], ["Si", 0.0, 0.0, 0.2223], ["Si", 0.1667, 0.3333, 0.2223], ["Si", 0.3333, 0.6667, 0.2223], ["Si", 0.3333, 0.1667, 0.2223], ["Si", 0.5, 0.5, 0.2223], ["Si", 0.6667, 0.8333, 0.2223], ["Si", 0.5, 1.0, 0.2223], ["Si", 0.6667, 0.3333, 0.2223], ["Si", 0.8333, 0.6667, 0.2223], ["Si", 0.8333, 0.1667, 0.2223], ["C", 0.1667, 0.6667, 0.2362], ["C", 0.3333, 0.0, 0.2362], ["C", 0.1667, 0.1667, 0.2362], ["C", 0.3333, 0.5, 0.2362], ["C", 0.5, 0.8333, 0.2362], ["C", 0.5, 0.3333, 0.2362], ["C", 0.6667, 0.6667, 0.2362], ["C", 0.8333, 0.0, 0.2362], ["C", 0.6667, 0.1667, 0.2362], ["C", 0.8333, 0.5, 0.2362], ["C", 0.0, 0.8333, 0.2362], ["C", 0.0, 0.3333, 0.2362], ["H", 0.1667, 0.6667, 0.2599], ["H", 0.3333, 0.0, 0.2599], ["H", 0.1667, 0.1667, 0.2599], ["H", 0.3333, 0.5, 0.2599], ["H", 0.5, 0.8333, 0.2599], ["H", 0.5, 0.3333, 0.2599], ["H", 0.6667, 0.6667, 0.2599], ["H", 0.8333, 0.0, 0.2599], ["H", 0.6667, 0.1667, 0.2599], ["H", 0.8333, 0.5, 0.2599], ["H", 0.0, 0.8333, 0.2599], ["H", 0.0, 0.3333, 0.2599], ["Hf", 0.3198, 0.0056, 0.9378], ["Si", 0.995, 0.6637, 0.656], ["O", 0.6515, 0.2181, 0.9146], ["Si", 0.9506, 0.9549, 0.6773], ["O", 0.8586, 0.6693, 0.6411], ["O", 0.3553, 0.1554, 0.9027], ["N", 0.121, 0.9886, 0.6887], ["N", 0.6606, 0.6562, 0.8701], ["O", 0.2623, 0.7563, 0.6878], ["Si", 0.7582, 0.7576, 0.8411], ["O", 0.1456, 0.823, 0.6416], ["O", 0.8408, 0.5812, 0.747], ["O", 0.417, 0.4294, 0.8771], ["N", 0.5087, 0.48, 0.6466], ["O", 0.1346, 0.9788, 0.819], ["O", 0.41, 0.0301, 0.7077], ["Hf", 0.8626, 0.0164, 0.9414], ["O", 0.8103, 0.1532, 0.6398], ["O", 0.058, 0.2208, 0.7616], ["O", 0.1675, 0.8605, 0.9061], ["Hf", 0.2935, 0.7982, 0.8739], ["O", 0.4563, 0.7246, 0.7703], ["N", 0.7408, 0.0399, 0.9076], ["Si", 0.5562, 0.964, 0.8379], ["Si", 0.729, 0.5055, 0.9416], ["O", 0.0656, 0.721, 0.7927], ["O", 0.1823, 0.6385, 0.911], ["O", 0.6052, 0.9476, 0.8045], ["O", 0.1692, 0.6093, 0.7375], ["N", 0.0233, 0.1071, 0.9086], ["Si", 0.6051, 0.8055, 0.7894], ["O", 0.7444, 0.2005, 0.7015], ["Si", 0.5917, 0.4914, 0.8842], ["O", 0.9755, 0.982, 0.6416], ["Si", 0.4312, 0.1812, 0.7217], ["Hf", 0.949, 0.2397, 0.7174], ["O", 0.8305, 0.6526, 0.962], ["N", 0.2733, 0.1338, 0.7415], ["O", 0.0375, 0.4032, 0.6932], ["N", 0.44, 0.2601, 0.6873], ["O", 0.7373, 0.8427, 0.7669], ["Hf", 0.9981, 0.526, 0.7772], ["O", 0.3352, 0.4162, 0.7531], ["O", 0.8536, 0.5137, 0.9192], ["O", 0.9981, 0.4975, 0.9622], ["O", 0.8879, 0.7341, 0.8294], ["Si", 0.5814, 0.3856, 0.6645], ["N", 0.5043, 0.0061, 0.9567], ["Hf", 0.1973, 0.5562, 0.668], ["O", 0.3296, 0.161, 0.9638], ["Si", 0.0807, 0.2859, 0.7977], ["O", 0.6834, 0.366, 0.9633], ["O", 0.6651, 0.84, 0.6423], ["O", 0.6458, 0.3185, 0.6406], ["O", 0.1362, 0.1736, 0.8575], ["Si", 0.8154, 0.2506, 0.8241], ["O", 0.1746, 0.3518, 0.6416], ["O", 0.8304, 0.9261, 0.8512], ["Si", 0.0587, 0.8021, 0.8222], ["Si", 0.1682, 0.495, 0.8964], ["Si", 0.3149, 0.486, 0.9535], ["O", 0.7085, 0.4797, 0.6878], ["O", 0.4912, 0.0054, 0.6435], ["Si", 0.2206, 0.1462, 0.8298], ["O", 0.4631, 0.4923, 0.9648], ["O", 0.1591, 0.8428, 0.7349], ["O", 0.3513, 0.6697, 0.6385], ["N", 0.8509, 0.1825, 0.9621], ["N", 0.355, 0.5271, 0.6902], ["N", 0.6865, 0.1438, 0.8483], ["O", 0.5871, 0.6445, 0.723], ["O", 0.3816, 0.204, 0.8412], ["O", 0.9791, 0.9375, 0.7398], ["O", 0.1332, 0.7568, 0.8479], ["Hf", 0.5083, 0.1744, 0.8701], ["O", 0.0077, 0.9934, 0.9658], ["Hf", 0.2292, 0.2359, 0.8969], ["O", 0.1778, 0.3427, 0.9669], ["O", 0.5623, 0.849, 0.693], ["Hf", 0.4655, 0.6174, 0.8506], ["Hf", 0.8998, 0.1033, 0.8725], ["O", 0.2678, 0.4492, 0.918], ["Si", 0.1479, 0.7158, 0.7147], ["N", 0.4885, 0.8109, 0.8587], ["Hf", 0.7959, 0.7461, 0.7376], ["Hf", 0.3802, 0.6003, 0.736], ["Si", 0.1326, 0.9755, 0.7267], ["Hf", 0.8569, 0.3186, 0.9306], ["O", 0.8382, 0.3892, 0.8062], ["N", 0.9461, 0.2109, 0.8231], ["N", 0.0179, 0.532, 0.6419], ["Si", 0.2134, 0.2544, 0.7451], ["O", 0.1553, 0.2537, 0.711], ["O", 0.0039, 0.3597, 0.8961], ["N", 0.6139, 0.7022, 0.8167], ["O", 0.2133, 0.2547, 0.805], ["O", 0.4122, 0.9825, 0.8439], ["O", 0.4477, 0.9741, 0.9017], ["Hf", 0.6774, 0.0362, 0.6721], ["Hf", 0.7602, 0.3959, 0.7222], ["O", 0.2464, 0.5563, 0.8653], ["O", 0.5739, 0.279, 0.7408], ["Hf", 0.2912, 0.3247, 0.6737], ["O", 0.8166, 0.7971, 0.6902], ["N", 0.1725, 0.8325, 0.9636], ["Si", 0.5965, 0.0439, 0.9229], ["O", 0.3233, 0.635, 0.9641], ["O", 0.6912, 0.8455, 0.9626], ["O", 0.6063, 0.4972, 0.9204], ["O", 0.3073, 0.154, 0.6398], ["O", 0.8853, 0.06, 0.6889], ["Hf", 0.0514, 0.6968, 0.9331], ["O", 0.0001, 0.6574, 0.6926], ["Hf", 0.5797, 0.6872, 0.6777], ["O", 0.8992, 0.3576, 0.7465], ["O", 0.6408, 0.385, 0.87], ["O", 0.1259, 0.4541, 0.7921], ["Hf", 0.3134, 0.0068, 0.6687]]}, "definitions": "The barrier for holes is the channel's valence edge less the insulator's, and that for electrons is the insulator's conduction edge less the channel's. By our own rule, the glass's valence edge passes over one filled level for every 20 anions, which in oxides usually puts it 0.2 to 0.7 eV under the highest, and with nitrogen can put it further. Its conduction edge passes over up to as many empty levels that are spread over fewer than ten atoms.", "run_times": ["r²SCAN and HSE06 on the channel's crystal (8 atoms): 8 s on 16 vCPUs (Intel Xeon).", "melt, quench and vibrations of the glass with PET-MAD, 6 runs (107 atoms): 2,197 to 2,683 s each on 4 vCPUs (AMD EPYC).", "r²SCAN relaxation of the glass in the DFT code, 6 runs (107 atoms): 166 to 1,080 s each on 16 vCPUs (AMD EPYC, Intel Xeon).", "levels of the glass in the DFT code, once with HSE06 and twice with dielectric-dependent PBE0, 6 runs (107 atoms): 377 to 903 s each on 16 vCPUs (AMD EPYC, Intel Xeon).", "melt and quench of the insulator on the channel with PET-MAD, 10 runs (286 atoms): 690 to 2,000 s each on 16 vCPUs (AMD EPYC, Intel Xeon).", "r²SCAN relaxation of the stack in the DFT code, 10 runs (382 atoms): 276 to 646 s each on 16 vCPUs (AMD EPYC, Intel Xeon)."]}